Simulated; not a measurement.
{"case": "C in place of Ge at the interface of Al(001) on Ge(001)", "method": "The results below are calculated by density functional theory, and not measured. Each follows the name of its functional. The learned potential PET-MAD relaxed 170 starting structures. From its lowest, undistorted sites and forms found in other regions, r²SCAN in our DFT code (PAW, 500 eV, Gaussian smearing of 0.1 eV) relaxed 16 to 0.02 eV/Å on a shifted 3×3 k-mesh, and gave the listed sites' values on 5×5. The slab has a dipole correction. Its two ends are held, at the distance that PET-MAD's relaxation or else the clean cell gave, unless r²SCAN's stress across it was over 0.3 GPa and so reset that. HSE06, also in our DFT code, ran on the whole cell at r²SCAN's structures. Its value is its difference from r²SCAN on 3×3, added to r²SCAN's. Taking that on 2×2 instead moves the energies and shifts that are given by up to 0.07 eV. For 3 of HSE06's sites our DFT code warned that a state with a gap or unpaired electrons might lie lower, which wasn't pursued. Band edges are the bulk crystal's in the same functional, placed in the cell by the potential at its atoms. For the lower density, only each region's lowest site, and any undistorted rival of a distorted one, were relaxed again by r²SCAN in a wider cell, with spin where they had it and values on 3×3. The meshes leave a change of under about 0.03 eV between the densities unresolved. A site has spin only where a moment is given. Nothing has spin–orbit coupling.", "check_against_measurements": "This method failed its check against measurements: r²SCAN missed 14 segregation and partition energies at silicides and germanides by 0.46 eV (root mean square), against 0.28 eV for guessing zero, though nearly all of those rest on one study each and about half weren't at equilibrium. Its shifts at the lowest site missed 22 measured changes in the effective barrier, mostly at unknown densities of dopant, by 0.26 eV, against 0.29 eV for guessing no change, and had the right sign for only 11 of the 15 that were 0.1 eV or more. No measurement tested the segregation energy from the semiconductor's interior, which site is lowest, the barriers themselves, or any value in HSE06 or at the lower density.", "numerical_checks": "In 24 cases at contacts, r²SCAN single points in VASP came within 0.08 eV of our DFT code's for one segregation energy each and any shift, and a finer k-mesh moved those by up to 0.04 eV. A longer search found no lower site for that energy but for a form of Se in Si that only a dense sheet can take. A slab thinner by a fifth moved four dopants' energies at one contact by up to 0.07 eV from the semiconductor's interior and 0.13 eV from the metal's.", "limits": "This is one ordered interface at 0 K, with one dopant atom in each cell. It has no steps, dislocations, vacancies, clusters or second phases, which can dominate a real sample, and nothing tests whether so much of the dopant would dissolve.", "interface": "Calculated figures here are r²SCAN's, unless another method is named. Al (fcc, space group Fm-3m, with a = 3.99 Å before straining) is laid with its (001) face on Ge(001), and its [1 0 0] direction along the semiconductor's [1 1 0]. The semiconductor has r²SCAN's own lattice, and the contact is strained to fit it, by +0.5% both along that direction and across it. This orientation was picked because it fits a small cell, and needn't be the one in which a real film grows. The Ge ends in a plane of 4 Ge. The next plane has 8 Al, and the one over it 8 Al. The bonds from the semiconductor to the contact, up to 1.2 times the sum of the covalent radii, are 16 Ge–Al of 2.63 to 2.77 Å. The slab has 28 Å of the semiconductor under 16 Å of the contact. The contact's far face is held on the strained crystal's sites, and is bare. Hydrogen closes every bond of the semiconductor's far face. The learned potential PET-MAD searched over where the contact begins and how the two lie, with single atoms of Al added or removed, and r²SCAN relaxed 9 of its lowest structures. The lowest of those was taken. Short anneals with that potential then found no lower arrangement of the same atoms. The search may have missed a lower structure, and kept only abrupt ones, so any mixing or further reaction of the two crystals is left out. The structure wasn't compared with a measured one.", "definitions": "The segregation energy is that of the cell with C on the lowest site found at the interface, less that with it on the lowest found in one side's interior, both in place of Ge. It is negative where the dopant prefers the interface, which reaches from about 4.1 Å under the boundary to 3.9 Å over it. The boundary is the height at which Ge, below, meets Al. The energies in sites count from that lowest site at the interface. Every cell is neutral and has one dopant, so in an interior too the dopants form a sheet. Its carriers can pass to the other side, 1 to 2 nm away, so that reference isn't a bulk crystal's at a set Fermi level. The shift is the doped cell's barrier for electrons less the clean cell's, from the electrostatic potential at the deep atoms of each side, so that it includes any band bending in the first 1 to 2 nm. The barrier for holes changes by as much the other way. A barrier lies between the Fermi level and a band edge of bulk Ge, and is negative where the Fermi level is in that band. C was also tried in place of Al or as an interstitial, with DFT only where the potential put that near the lowest. Sites that replace different atoms are compared at the chemical potentials that the crystals Ge and Al set.", "warnings": ["Some of these results are doubtful; see the notes after them."], "dopant_density_in_1e14_per_cm2": 1.55, "segregation_energy_eV": {"from the interior of Ge": {"r2SCAN": -0.99, "HSE06": -1.03}}, "electron_barrier_shift_eV": {"r2SCAN": 0.15, "HSE06": 0.17}, "lowest_site_at_the_interface": {"relaxed_in": "r2SCAN", "place": "the interface", "sort": "in place of Ge", "height_over_the_boundary_A": 0.9, "neighbours": "5 Al at 2.01 to 2.04 Å", "replaces_atom": 80, "moved_off_that_site_A": 1.8, "largest_move_of_another_atom_A": 0.8}, "barriers_eV": {"r2SCAN": {"clean": {"for electrons": 0.16, "for holes": 0.19}, "doped": {"for electrons": 0.31, "for holes": 0.04}}, "HSE06": {"clean": {"for electrons": 0.41, "for holes": 0.34}, "doped": {"for electrons": 0.58, "for holes": 0.17}}}, "at_a_lower_density_in_r2SCAN": {"dopant_density_in_1e14_per_cm2": 0.78, "segregation_energy_eV": {"from the interior of Ge": null}, "electron_barrier_shift_eV": null, "neighbours_at_the_interface": "5 Al at 2.02 to 2.06 Å"}, "over_all_sorts_of_site_in_r2SCAN": {"lowest_sort": {"at the interface": "as an interstitial", "inside Ge": "in place of Ge", "inside Al": "as an interstitial"}, "segregation_energy_eV": {"from the interior of Ge": -1.82, "from the interior of Al": -0.63}, "electron_barrier_shift_eV": 0.0}, "sites": [{"relaxed_in": "r2SCAN", "place": "the interior of Ge", "sort": "in place of Ge", "height_over_the_boundary_A": -15.2, "neighbours": "4 Ge at 2.12 Å", "replaces_atom": 40, "counts_as_the_interface": false, "energy_eV": {"r2SCAN": 0.99, "HSE06": 1.03}}, {"relaxed_in": "r2SCAN", "place": "the sixth atomic layer of Ge", "sort": "in place of Ge", "height_over_the_boundary_A": -8.2, "neighbours": "4 Ge at 2.12 Å", "replaces_atom": 45, "counts_as_the_interface": false, "energy_eV": {"r2SCAN": 0.97}}, {"relaxed_in": "r2SCAN", "place": "the third atomic layer of Ge", "sort": "in place of Ge", "height_over_the_boundary_A": -3.9, "neighbours": "4 Ge at 2.09 to 2.11 Å", "replaces_atom": 78, "counts_as_the_interface": true, "energy_eV": {"r2SCAN": 0.81, "HSE06": 0.86}, "electron_barrier_shift_eV": {"r2SCAN": -0.02, "HSE06": -0.02}}, {"relaxed_in": "r2SCAN", "place": "the second atomic layer of Ge", "sort": "in place of Ge", "height_over_the_boundary_A": -2.5, "neighbours": "4 Ge at 2.06 to 2.09 Å", "replaces_atom": 79, "counts_as_the_interface": true, "energy_eV": {"r2SCAN": 0.78}, "electron_barrier_shift_eV": {"r2SCAN": 0.01}}, {"relaxed_in": "r2SCAN", "place": "the first atomic layer of Ge", "sort": "in place of Ge", "height_over_the_boundary_A": -0.1, "neighbours": "4 Al at 2.02 to 2.14 Å and 1 Ge at 2.06 Å", "replaces_atom": 80, "moved_off_that_site_A": 0.9, "largest_move_of_another_atom_A": 0.7, "counts_as_the_interface": true, "energy_eV": {"r2SCAN": 0.23}, "electron_barrier_shift_eV": {"r2SCAN": 0.04}}, {"relaxed_in": "r2SCAN", "place": "the interface", "sort": "in place of Ge", "height_over_the_boundary_A": 0.9, "neighbours": "5 Al at 2.01 to 2.04 Å", "replaces_atom": 80, "moved_off_that_site_A": 1.8, "largest_move_of_another_atom_A": 0.8, "counts_as_the_interface": true, "energy_eV": {"r2SCAN": 0.0, "HSE06": 0.0}, "electron_barrier_shift_eV": {"r2SCAN": 0.15, "HSE06": 0.17}}, {"relaxed_in": "r2SCAN", "place": "the interface", "sort": "as an interstitial", "height_over_the_boundary_A": 1.1, "neighbours": "5 Al at 1.98 to 2.04 Å", "counts_as_the_interface": true, "energy_eV": {"r2SCAN": -0.83, "HSE06": -0.85}, "electron_barrier_shift_eV": {"r2SCAN": 0.0, "HSE06": -0.01}}, {"relaxed_in": "r2SCAN", "place": "the interior of Al", "sort": "as an interstitial", "height_over_the_boundary_A": 9.0, "neighbours": "6 Al at 2.02 to 2.08 Å", "counts_as_the_interface": false, "energy_eV": {"r2SCAN": -0.2}}], "change_in_an_electrons_potential_energy": {"about": "In r²SCAN, with the dopant on that lowest site: the median over the other atoms in slices of 4 Å, against the deep atoms of Ge.", "height_over_the_boundary_A": [-29, -26, -22, -18, -13, -10, -6, -2, 2, 6, 10, 14, 17], "eV": [0.0, 0.0, 0.0, 0.0, 0.0, 0.01, 0.02, 0.01, -0.13, -0.13, -0.15, -0.15, -0.15]}, "why_null": ["For the lower density's energy from Ge and the lower density's shift: the wider cell rearranged away from the dopant."], "structures": {"about": "Cartesian positions in Å, both relaxed in r²SCAN. The doped one has the lowest site at the interface, and began from PET-MAD's relaxed structure. Atoms count from 1.", "cell": [[8.0261, 0.0, 0.0], [0.0, 8.0261, 0.0], [0.0, 0.0, 60.7106]], "boundary_z": 37.21, "held_atoms": [1, 2, 8, 9, 15, 16, 22, 23, 29, 30, 31, 32, 33, 34, 35, 36, 128, 129, 133, 134, 138, 139, 143, 144, 148, 149, 153, 154, 158, 159, 163, 164], "clean": ["Ge 4.321 4.016 8.206", "Ge 3.968 6.022 9.535", "Ge 5.979 2.009 10.953", "Ge 6.029 4.016 12.371", "Ge 0.010 0.002 13.792", "Ge 0.005 2.009 15.214", "Ge 2.012 6.021 16.637", "Ge 4.321 0.003 8.206", "Ge 3.968 2.009 9.535", "Ge 5.979 6.022 10.953", "Ge 6.029 0.002 12.371", "Ge 0.010 4.015 13.792", "Ge 0.005 6.022 15.214", "Ge 2.012 2.008 16.637", "Ge 0.307 4.016 8.206", "Ge 7.981 6.022 9.535", "Ge 1.966 2.009 10.952", "Ge 2.016 4.015 12.371", "Ge 4.023 0.002 13.792", "Ge 4.018 2.009 15.214", "Ge 6.025 6.021 16.637", "Ge 0.308 0.003 8.206", "Ge 7.981 2.009 9.535", "Ge 1.966 6.022 10.952", "Ge 2.016 0.002 12.371", "Ge 4.023 4.015 13.792", "Ge 4.018 6.022 15.214", "Ge 6.025 2.008 16.637", "H 5.827 4.016 7.945", "H 3.671 4.016 6.823", "H 5.828 0.003 7.946", "H 3.671 0.003 6.823", "H 1.815 4.016 7.948", "H 7.686 4.016 6.822", "H 7.685 0.004 6.822", "H 1.815 0.003 7.946", "Ge 2.012 0.002 18.060", "Ge 4.019 4.015 19.483", "Ge 4.019 6.021 20.907", "Ge 6.026 2.008 22.330", "Ge 6.027 4.014 23.754", "Ge 0.007 0.001 25.177", "Ge 0.008 2.007 26.601", "Ge 2.014 6.020 28.024", "Ge 2.015 0.000 29.448", "Ge 4.022 4.013 30.872", "Ge 2.012 4.015 18.060", "Ge 4.019 0.001 19.483", "Ge 4.019 2.008 20.907", "Ge 6.026 6.021 22.330", "Ge 6.027 0.001 23.754", "Ge 0.007 4.014 25.177", "Ge 0.008 6.020 26.601", "Ge 2.014 2.007 28.024", "Ge 2.015 4.013 29.448", "Ge 4.021 0.000 30.872", "Ge 6.025 0.002 18.060", "Ge 0.006 4.014 19.483", "Ge 0.006 6.021 20.907", "Ge 2.013 2.008 22.330", "Ge 2.014 4.014 23.754", "Ge 4.020 0.001 25.177", "Ge 4.021 2.007 26.601", "Ge 6.027 6.020 28.024", "Ge 6.028 0.000 29.448", "Ge 0.008 4.013 30.872", "Ge 6.025 4.015 18.060", "Ge 0.006 0.001 19.483", "Ge 0.006 2.008 20.907", "Ge 2.013 6.021 22.330", "Ge 2.014 0.001 23.754", "Ge 4.020 4.014 25.177", "Ge 4.021 6.020 26.601", "Ge 6.027 2.007 28.024", "Ge 6.028 4.013 29.447", "Ge 0.009 0.000 30.872", "Ge 4.022 6.020 32.296", "Ge 6.029 2.006 33.722", "Ge 6.030 4.013 35.158", "Ge 0.011 -0.001 36.727", "Al 4.026 6.018 38.415", "Al 6.033 8.024 42.441", "Al 4.027 8.023 44.423", "Al 6.033 6.017 40.455", "Al 4.027 6.017 42.447", "Al 2.021 6.017 44.401", "Al 0.013 4.011 40.532", "Al 2.019 4.011 38.607", "Ge 4.022 2.006 32.296", "Ge 6.029 6.019 33.721", "Ge 6.030 0.000 35.158", "Ge 0.011 4.012 36.727", "Al 4.026 2.005 38.416", "Al 6.033 4.011 42.441", "Al 4.027 4.010 44.423", "Al 6.033 2.004 40.455", "Al 4.027 2.004 42.447", "Al 2.021 2.004 44.401", "Al 0.013 8.024 40.532", "Al 2.019 8.024 38.607", "Ge 0.009 6.019 32.296", "Ge 2.016 2.006 33.721", "Ge 2.017 4.013 35.158", "Ge 4.024 8.025 36.727", "Al 0.013 6.018 38.416", "Al 2.020 8.024 42.441", "Al 0.014 8.023 44.423", "Al 2.020 6.017 40.455", "Al 0.014 6.017 42.447", "Al 6.034 6.017 44.401", "Al 4.026 4.011 40.532", "Al 6.032 4.011 38.607", "Ge 0.009 2.007 32.296", "Ge 2.016 6.019 33.722", "Ge 2.017 0.000 35.158", "Ge 4.024 4.012 36.727", "Al 0.013 2.005 38.415", "Al 2.020 4.011 42.441", "Al 0.014 4.010 44.423", "Al 2.020 2.004 40.455", "Al 0.014 2.004 42.447", "Al 6.034 2.004 44.401", "Al 4.026 8.024 40.532", "Al 6.032 8.024 38.607", "Al 6.034 8.023 46.364", "Al 4.028 8.023 48.312", "Al 2.022 8.022 50.267", "Al 0.016 8.022 52.225", "Al 6.041 8.022 54.211", "Al 4.028 6.016 46.370", "Al 2.022 6.016 48.319", "Al 0.016 6.016 50.270", "Al 6.035 6.015 52.225", "Al 4.035 6.015 54.211", "Al 6.034 4.010 46.364", "Al 4.028 4.010 48.312", "Al 2.022 4.009 50.267", "Al 0.016 4.009 52.225", "Al 6.041 4.009 54.211", "Al 4.028 2.003 46.370", "Al 2.022 2.003 48.319", "Al 0.015 2.003 50.270", "Al 6.035 2.002 52.225", "Al 4.035 2.002 54.211", "Al 2.021 8.023 46.364", "Al 0.015 8.023 48.312", "Al 6.035 8.022 50.267", "Al 4.029 8.022 52.225", "Al 2.028 8.022 54.211", "Al 0.015 6.016 46.370", "Al 6.035 6.016 48.319", "Al 4.029 6.016 50.270", "Al 2.022 6.015 52.225", "Al 0.022 6.015 54.211", "Al 2.021 4.010 46.364", "Al 0.015 4.010 48.312", "Al 6.035 4.009 50.267", "Al 4.029 4.009 52.225", "Al 2.028 4.009 54.211", "Al 0.015 2.003 46.370", "Al 6.035 2.003 48.319", "Al 4.029 2.003 50.270", "Al 2.022 2.002 52.225", "Al 0.022 2.002 54.211"], "doped": ["Ge 4.321 4.016 8.326", "Ge 3.968 6.023 9.655", "Ge 5.977 2.009 11.071", "Ge 6.018 4.015 12.488", "Ge -0.005 0.002 13.909", "Ge -0.017 2.009 15.330", "Ge 1.989 6.021 16.750", "Ge 4.321 0.003 8.326", "Ge 3.968 2.009 9.655", "Ge 5.977 6.022 11.071", "Ge 6.018 0.002 12.489", "Ge -0.005 4.015 13.908", "Ge -0.016 6.021 15.330", "Ge 1.989 2.009 16.750", "Ge 0.307 4.016 8.326", "Ge 7.981 6.022 9.655", "Ge 1.963 2.009 11.071", "Ge 2.004 4.015 12.488", "Ge 4.009 0.002 13.908", "Ge 3.997 2.009 15.328", "Ge 6.000 6.021 16.751", "Ge 0.308 0.003 8.326", "Ge 7.981 2.009 9.655", "Ge 1.963 6.022 11.071", "Ge 2.004 0.002 12.489", "Ge 4.009 4.015 13.908", "Ge 3.997 6.022 15.328", "Ge 6.000 2.009 16.751", "H 5.828 4.016 8.065", "H 3.671 4.016 6.943", "H 5.828 0.003 8.066", "H 3.672 0.003 6.943", "H 1.815 4.016 8.068", "H 7.686 4.016 6.942", "H 7.685 0.004 6.942", "H 1.815 0.003 8.066", "Ge 1.983 0.002 18.172", "Ge 3.985 4.015 19.598", "Ge 3.979 6.023 21.020", "Ge 5.988 2.008 22.436", "Ge 5.981 4.015 23.858", "Ge -0.048 0.002 25.302", "Ge -0.054 2.016 26.722", "Ge 1.972 6.021 28.118", "Ge 1.955 0.001 29.538", "Ge 3.930 4.014 31.067", "Ge 1.983 4.015 18.172", "Ge 3.986 0.002 19.596", "Ge 3.979 2.007 21.020", "Ge 5.988 6.021 22.437", "Ge 5.986 0.002 23.858", "Ge -0.046 4.014 25.287", "Ge -0.054 6.013 26.721", "Ge 1.972 2.007 28.119", "Ge 1.990 4.014 29.537", "Ge 3.948 0.001 30.977", "Ge 5.994 0.002 18.172", "Ge -0.026 4.015 19.591", "Ge -0.033 6.021 21.012", "Ge 1.967 2.007 22.440", "Ge 1.962 4.015 23.862", "Ge 3.972 0.001 25.267", "Ge 3.967 2.003 26.688", "Ge 5.949 6.017 28.136", "Ge 5.959 0.001 29.554", "Ge -0.047 4.014 30.886", "Ge 5.993 4.015 18.173", "Ge -0.027 0.002 19.592", "Ge -0.033 2.009 21.012", "Ge 1.967 6.022 22.440", "Ge 1.956 0.002 23.865", "Ge 3.971 4.015 25.275", "Ge 3.967 6.026 26.688", "Ge 5.949 2.011 28.136", "Ge 5.916 4.014 29.570", "Ge -0.050 0.001 30.959", "Ge 3.925 6.068 32.465", "Ge 6.010 1.969 33.781", "Ge 6.012 4.013 35.171", "C 0.116 -0.002 38.545", "Al 4.008 6.091 38.380", "Al 6.056 8.023 42.447", "Al 4.058 8.023 44.436", "Al 6.025 6.012 40.503", "Al 4.061 6.020 42.478", "Al 2.048 6.024 44.414", "Al 0.043 4.010 40.564", "Al 2.061 4.011 38.609", "Ge 3.925 1.959 32.465", "Ge 6.011 6.057 33.781", "Ge 6.580 0.000 35.160", "Ge -0.025 4.011 36.763", "Al 4.010 1.932 38.380", "Al 6.066 4.010 42.471", "Al 4.040 4.010 44.416", "Al 6.024 2.009 40.504", "Al 4.061 2.000 42.478", "Al 2.048 1.996 44.414", "Al 0.094 8.024 40.577", "Al 1.976 8.025 37.729", "Ge -0.047 5.977 32.324", "Ge 1.868 1.933 33.863", "Ge 1.968 4.013 35.199", "Ge 4.522 8.024 36.685", "Al 0.078 5.986 38.537", "Al 2.073 8.023 42.429", "Al 0.042 8.023 44.407", "Al 2.101 6.008 40.485", "Al 0.043 6.016 42.454", "Al 6.061 6.026 44.419", "Al 4.048 4.011 40.537", "Al 6.034 4.011 38.640", "Ge -0.047 2.051 32.323", "Ge 1.868 6.093 33.864", "Ge 1.226 0.000 35.312", "Ge 4.010 4.012 36.749", "Al 0.077 2.036 38.537", "Al 2.039 4.010 42.466", "Al 0.044 4.010 44.434", "Al 2.101 2.013 40.484", "Al 0.043 2.004 42.454", "Al 6.061 1.993 44.419", "Al 4.042 8.024 40.486", "Al 6.130 8.024 38.607", "Al 6.058 8.023 46.373", "Al 4.041 8.022 48.310", "Al 2.034 8.022 50.263", "Al 0.016 8.022 52.225", "Al 6.041 8.022 54.211", "Al 4.048 6.012 46.380", "Al 2.038 6.017 48.320", "Al 0.020 6.018 50.273", "Al 6.036 6.015 52.225", "Al 4.035 6.015 54.211", "Al 6.047 4.010 46.368", "Al 4.043 4.009 48.326", "Al 2.028 4.009 50.264", "Al 0.016 4.009 52.225", "Al 6.041 4.009 54.211", "Al 4.048 2.007 46.380", "Al 2.038 2.002 48.320", "Al 0.020 2.000 50.273", "Al 6.036 2.002 52.225", "Al 4.035 2.002 54.211", "Al 2.040 8.023 46.353", "Al 0.027 8.022 48.313", "Al 6.039 8.022 50.269", "Al 4.029 8.022 52.225", "Al 2.028 8.022 54.211", "Al 0.035 6.022 46.370", "Al 6.047 6.022 48.324", "Al 4.039 6.020 50.271", "Al 2.022 6.015 52.225", "Al 0.022 6.015 54.211", "Al 2.046 4.010 46.373", "Al 0.029 4.009 48.320", "Al 6.042 4.009 50.266", "Al 4.029 4.009 52.225", "Al 2.028 4.009 54.211", "Al 0.035 1.997 46.370", "Al 6.047 1.996 48.324", "Al 4.039 1.998 50.271", "Al 2.022 2.002 52.225", "Al 0.022 2.002 54.211"]}, "notes_on_the_results": {"warnings": ["At the interface r²SCAN puts C 0.83 eV lower as an interstitial, so the main values aren't those of its lowest site.", "In r²SCAN the Fermi level of the doped cell lies at or past a band edge of Ge. Carriers then limit the shift, which depends on the method's gap and the slab's thickness."]}, "run_times": ["r²SCAN relaxation in our DFT code, 24 runs (164 to 165 atoms): 214 to 955 s each on 16 vCPUs (AMD EPYC).", "search of the dopant's sites with the learned potential PET-MAD (164 atoms): 412 s on 16 vCPUs (Intel Xeon).", "r²SCAN single point in our DFT code, 25 runs (1 to 165 atoms): 5 to 550 s each on 16 vCPUs (AMD EPYC, Intel Xeon).", "HSE06 single point in our DFT code, 5 runs (164 to 165 atoms): 262 to 414 s each on 60 vCPUs (AMD EPYC, Intel Xeon).", "HSE06 single point in our DFT code, 5 runs (164 to 165 atoms): 140 to 155 s each on 32 vCPUs (AMD EPYC).", "HSE06 single point in our DFT code (2 atoms): 7 s on 16 vCPUs (AMD EPYC).", "r²SCAN relaxation in our DFT code, 8 runs (328 atoms): 268 to 789 s each on 32 vCPUs (AMD EPYC).", "r²SCAN single point in our DFT code, 4 runs (328 atoms): 477 to 568 s each on 32 vCPUs (AMD EPYC).", "r²SCAN band edges of a bulk crystal in our DFT code, 2 runs (2 atoms): 6 to 7 s each on 16 vCPUs (AMD EPYC).", "HSE06 band edges of a bulk crystal in our DFT code (2 atoms): 9 s on 16 vCPUs (AMD EPYC)."]}